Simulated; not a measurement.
{"formula": "Fe2Co2Ge", "space_group": "R-3m", "property": "surface energy and work function", "of": {"face": "(1 0 -1 1)", "termination": "half a plane of Ge, with Fe at 0.68 Å beneath it as cut"}, "method": {"name": "r²SCAN on a slab", "program": "dft", "known_error": "In our r²SCAN tests on four faces of Fe and Ni, work functions were 0.25 to 1.0 eV too low, and Fe's mean surface energy matched measurement; other magnets' are untested."}, "notes": ["The slab was started in the crystal's magnetic order, and no other was tried at the face.", "The surface stress is rough: in our test on one face of a metal, it went from 0.8 to 1.9 N/m with the mesh and the thickness.", "The moments are sizes, for each element's outermost atoms, however deep those lie. Each is within a sphere whose radius is about 0.4 of its atom's shortest bond, so a change in that bond at the face changes the value by that alone.", "The cut leaves half of one plane on each side, and a face that ends in a whole plane can have very different values.", "The cut breaks 23.0 Fe–Co (2.44 to 2.88 Å), 23.0 Fe–Ge (2.56 to 2.83 Å), 17.3 Co–Ge (2.46 Å), 11.5 Fe–Fe (2.49 Å) and 5.8 Co–Co (2.87 Å) bonds per nm², for the two new faces together.", "The slab is bare and stoichiometric. A learned potential (PET-OMat) chose its cut and starting positions, from which r²SCAN relaxed it. A reconstruction may have been missed, and no other thickness was tried.", "The remaining notes are on the crystal's structure and ground state.", "r²SCAN puts the magnetic metals Cr, Fe and Co too low in energy beside many of their compounds, so one that has been made can seem unstable, most of all where that element is among its competing phases.", "r²SCAN can give a metal moments that are too large, or that the real one lacks, and can choose the wrong order."], "values": {"surface_energy_J_per_m2": 2.18, "work_function_eV": 4.47, "tensile_surface_stress_averaged_over_directions_N_per_m": 2.8, "outer_atoms_move_out_from_slab_middle_A": {"Ge": -0.07}, "moment_within_spheres_of_topmost_atoms_μB": {"Fe": 3.12, "Co": 1.79}, "their_moment_within_spheres_in_the_crystal_μB": {"Fe": 2.85, "Co": 1.65}}, "structure": {"cell": {"a": 4.004, "c": 12.559}, "sites": [["Fe", "6c", 0, 0, 0.2039], ["Co", "6c", 0, 0, 0.4009], ["Ge", "3a", 0, 0, 0]], "relaxed_in": "r²SCAN", "starting_structure": "a calculated one from the Alexandria database", "slab": {"atoms": 40, "thickness_A": 13.4, "surface_cell": {"a": 4.78, "b": 7.41, "gamma": 101.1}}}, "ground_state": {"method": "r²SCAN", "program": "dft", "energy_above_hull_meV_per_atom": 54, "magnetic_order": "ferromagnetic"}, "notes_on_the_results": {"notes": ["Another cut of this face gives 2.22 J/m², as the mean of its two sides."]}, "run_times": {"this_property": ["The learned potential PET-OMat, first guess at the structure, which DFT may not use (5 atoms): 6 s on 4 vCPUs (AMD EPYC).", "The learned potential PET-OMat, screening and relaxations of candidate slabs, 3 runs (at most 96 atoms): from 25 s (1 face) to 87 s (15 faces) on 16 vCPUs, summing to 2.4 min.", "r²SCAN relaxation in a fixed cell, 2 runs (spin-polarised, cell with vacuum, 5 steps): 7 s (30 atoms, 45 k-points) and 8 s (40 atoms, 40 k-points) on one H100 GPU.", "r²SCAN relaxation in a fixed cell, 3 runs (spin-polarised, cell with vacuum): from 18 s (15 atoms, 81 k-points, 4 steps) to 85 s (20 atoms, 81 k-points, 5 steps) on 16 vCPUs (AMD EPYC), summing to 3.0 min.", "r²SCAN single point, 2 runs (spin-polarised): 3.6 min (10 atoms, 1,920 k-points) and 9.4 min (30 atoms, 112 k-points, cell with vacuum) on 4 vCPUs.", "r²SCAN single point, 7 runs (spin-polarised): from 21 s (5 atoms, 3,136 k-points) to 4.1 min (40 atoms, 96 k-points, cell with vacuum) on 16 vCPUs, summing to 10 min.", "r²SCAN single point (5 atoms, 3,584 k-points, spin-polarised): 5.3 min on 4 vCPUs (Intel Xeon Platinum 8259CL).", "Together these used 5.4 vCPU-hours and 15 s of an H100.", "These runs were for 5 cuts of its faces together."]}}